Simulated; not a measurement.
{"formula": "RbZn2(BO3)Cl2", "space_group": "R32", "property": "spin–orbit splittings at the band edges", "method": {"name": "r²SCAN with spin–orbit coupling", "program": "dft", "known_error": "In our tests on 11 semiconductors with no atom heavier than tellurium, r²SCAN's split-off energies were typically 5% under the measured ones (in Carrier and Wei, arXiv:cond-mat/0403409), while its gaps are usually too narrow, and its spin splittings have had only one test against measurement (Sakano et al., arXiv:1205.3005)."}, "notes": ["The bands, and so the gap, were made self-consistent with spin–orbit coupling, with no atom moved.", "Coordinates of k are in the reciprocal axes of the conventional cell.", "The remaining notes are on the crystal's structure and ground state.", "The gap in r²SCAN is typically 20 to 30% too narrow, by our tests."], "values": {"r²SCAN_gap_without_the_coupling_eV": 4.37, "r²SCAN_gap_with_the_coupling_eV": 4.37, "valence_top_at": "near k = (0.33, 0.33, 0)", "conduction_bottom_at": "Γ", "valence_spin_splitting_meV": 0, "conduction_spin_splitting_meV": 0, "conduction_spin_splitting_coefficient_α_eV_Å": "under 0.05"}, "measured": ["Measured: optical gap 6.25 eV (UV absorption edge).", "Measured: optical gap 6.26 eV (UV absorption)."], "structure": {"cell": {"a": 4.972, "c": 27.379}, "sites": [["Rb", "3a", 0, 0, 0], ["Zn", "6c", 0, 0, 0.1926], ["B", "3b", 0, 0, 0.5], ["O", "9e", 0.7236, 0, 0.5], ["Cl", "6c", 0, 0, 0.275]], "relaxed_in": "r²SCAN", "starting_structure": "a calculated one from the Open Quantum Materials Database"}, "ground_state": {"method": "r²SCAN", "program": "dft", "energy_above_hull_meV_per_atom": 0, "magnetic_order": "none"}, "notes_on_the_results": {"notes": ["Without the coupling, neither edge is a threefold level that lies clear of the other bands, so no split-off energy is given.", "Spins at the valence edge: the band's two branches lie within 1 meV of each other. The edge is a valley away from the k-points at which time reversal makes them meet, so it has no linear coefficient.", "Spins at the conduction edge: the band's two branches lie within 1 meV of each other. Near Γ they have no splitting that is linear in k, or one with a coefficient under 0.05 eV Å."]}, "run_times": {"this_property": ["r²SCAN+SOC single point with band energies (9 atoms, 49 k-points, with a search for the band edges over many further k-points): 21 s on 16 vCPUs (AMD EPYC)."]}}